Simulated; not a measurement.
{"formula": "CrP4O11", "space_group": "P2_1/c", "property": "orbital make-up of the electronic states", "method": {"name": "r²SCAN+U (U = 1 eV on Cr), with Löwdin's projections of the states", "program": "our DFT code", "known_error": "In our tests on eleven compounds of Cr to Ni, VASP's U, which acts on other orbitals than our DFT code's, gave the d states 1 to 9 points more of the valence edge, in one made the lowest empty state another band's, and moved the d states' centre up by up to 0.4 eV and the anion's p down by up to 0.6 in the five where those were compared, while another choice of orbitals often changes a share by 10 to 60% of itself."}, "notes": ["Our DFT code projects the states on free atoms' orbitals, made orthogonal by Löwdin's method, and our own script averages over energy, so counts and shares are approximate.", "A shell's centre is the mean energy of the middle 80% of its filled states, over all its element's atoms, and its marks are the means around their 10% and 90% points. Its count includes its share of the bonds, so a formally empty shell has one too.", "Energies are from the valence-band top, and states are counted down to −12 eV. A shell may have gaps between its marks, so its centre is a mean and needn't be a level. Weight in a distant band can pull a mark far out, and the centre too.", "The U lowers the filled states of the shell that it acts on and raises the empty ones, so these figures depend on its size.", "The shares of the highest filled and the lowest empty state are means over any states that are degenerate with them. Those within 0.3 eV can differ, since a flatter band nearby can outweigh that state.", "The rest of the states lies in shells that aren't named, such as most elements' outer s, or in no orbital, as between the atoms. Most metals' empty p shells aren't projected on, so their neighbours' counts and shares take in part of that weight.", "The remaining notes are on the crystal's structure and ground state.", "In our tests on oxides, the gap in r²SCAN with a U missed measured ones by 0.5 eV on average, and was about as often too wide as too narrow.", "r²SCAN+U can choose the wrong magnetic order, or give one to a crystal that really has none."], "caution": "Some of these results are doubtful; see the notes after them.", "structure": {"cell": {"a": 8.542, "b": 12.398, "c": 11.512, "beta": 133.46}, "sites": [["Cr", "4e", 0.0125, 0.0279, 0.2432], ["P", "4e", -0.0023, 0.2178, 0.6067], ["P", "4e", 0.3392, 0.5051, 0.6504], ["P", "4e", 0.3335, 0.1472, 0.6045], ["P", "4e", 0.3639, 0.671, 0.2355], ["O", "4e", 0.0065, 0.1128, 0.6703], ["O", "4e", 0.0437, 0.18, 0.1896], ["O", "4e", 0.1532, 0.2144, 0.5721], ["O", "4e", 0.2177, 0.5405, 0.6909], ["O", "4e", 0.2342, 0.7342, 0.0741], ["O", "4e", 0.2367, 0.6141, 0.2569], ["O", "4e", 0.2467, 0.0156, 0.9869], ["O", "4e", 0.2629, 0.0738, 0.4767], ["O", "4e", 0.4597, 0.0904, 0.7692], ["O", "4e", 0.4764, 0.1018, 0.2579], ["O", "4e", 0.5108, 0.7372, 0.8666]], "relaxed_in": "r²SCAN+U (U = 1 eV on Cr)", "starting_structure": "a calculated one from the Materials Project"}, "values": {"filled_shells": {"Cr 3d": {"electrons_per_atom": 4.3, "centre_eV": -1.66, "lower_mark_eV": -6.5, "upper_mark_eV": 0.0}, "P 3p": {"electrons_per_atom": 0.8, "centre_eV": -8.1, "lower_mark_eV": -11.5, "upper_mark_eV": -4.8}, "O 2p": {"electrons_per_atom": 4.6, "centre_eV": -6.39, "lower_mark_eV": -9.3, "upper_mark_eV": -4.2}}, "shares_within_0.3_eV_of_the_valence_band_top_percent": {"Cr 3d": 82, "O 2p": 8, "P 3p": 1, "the rest": 10}, "shares_within_0.3_eV_of_the_conduction_band_bottom_percent": {"Cr 3d": 76, "O 2p": 7, "P 3p": 2, "the rest": 15}, "shares_of_the_highest_filled_state_percent": {"Cr 3d": 82, "O 2p": 8, "P 3p": 1, "the rest": 9}, "shares_of_the_lowest_empty_state_percent": {"Cr 3d": 74, "O 2p": 6, "P 3p": 2, "the rest": 18}}, "ground_state": {"method": "r²SCAN+U", "program": "our DFT code", "energy_above_hull_meV_per_atom": 73, "magnetic_order": "antiferromagnetic", "kind_of_order_is_decided_in_this_method": false}, "notes_on_the_results": {"notes": ["What a shell has below the lowest energy that is counted, as in the 2s bands of N, O and F, is left out, so its count can be short. That limit may run through a band here, so the marks and centres of P 3p may depend on it.", "The remaining notes are on the crystal's structure and ground state.", "The magnetic order is undecided, since the lowest states are too close to rank with confidence.", "The electrons with a U may settle in several states, and this is the lowest that a search found in this cell."]}, "run_times": {"this_property": ["Our DFT code, r²SCAN+U single point with density of states (64 atoms, 3×3×3 k-mesh, 245-point k-mesh for the density of states, spin-polarised): 33 min on 16 vCPUs (Intel Xeon)."]}}